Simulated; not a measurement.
{"series": "Rh(cyclo[CCHCHCHCH])(CH2CHCHCH2)* → Rh(CH2CHCHCH2)* + cyclo[CCHCHCHCH]*, on the clean faces of conductors", "what_changes": "the face", "about": "These values are gathered from the members' own records, and the series may have further members that aren't given here. A pair of members is compared in the methods that have both. The methods disagree on it if two put it in opposite orders, each by more than any stated margin, and it's otherwise too close to tell if one is within that margin. Signs are counted likewise. A percentage is null where the mean size is within the margin. Agreement between methods doesn't show that they're right.", "quantities": [{"quantity": "the reaction's energy, in eV", "methods_and_checks": ["Plane-wave PAW DFT. rev-vdW-DF2 made the structures and vibrations, from starts that learned potentials proposed, and r²SCAN+rVV10, optB88-vdW and RPBE are single points on those structures. optB88-vdW is close kin to rev-vdW-DF2, so their agreement shows little, and RPBE has no dispersion, so it binds large fragments too weakly. A star marks what is adsorbed. Each fragment is alone in its cell on a clean face, where a film that grows is crowded and rough. Energies are electronic, with no zero-point energy unless they say so. Against 9 binding energies of H, O and small molecules on Ru, Rh and Ir, derived from measurements, the mean absolute error was 0.33 eV (29% of the mean size) in rev-vdW-DF2, 0.49 (43%) in r²SCAN+rVV10, 0.33 (29%) in optB88-vdW and 0.29 (25%) in RPBE. In rev-vdW-DF2, all of them were too strong. RPBE's error is mostly that of NH₃ and two alkanes, which it binds too weakly or not at all. In rev-vdW-DF2, 7 differences between them of over 0.2 eV (0.61 on average) were 25% off, and 100% had the right sign. So rev-vdW-DF2 missed our pass mark (0.2 eV and 25%, with differences under 50% off and 85% right in sign). Trends between faces are barely tested. No measured case had a halogen, a precursor or a large ligand, or was on Mo or a compound. In all 26 whole reactions that were checked against tabulated enthalpies (of metal halides, carbonyls and RuO₄), all four methods put the way from the gaseous precursor to the film too far uphill, by a mean 1.6 to 1.9 eV a molecule (47% to 57% of the mean size). Their spread doesn't show this error, and how it's shared among the steps is unknown."], "members": [{"member": "Rh(100)", "note": "Rh(cyclo[CCHCHCHCH])(CH2CHCHCH2)* has a ring that lies on the slab, and holds its Rh by only one carbon, so it's well on the way to splitting.", "rev-vdW-DF2": 0.72, "r²SCAN+rVV10": 0.73, "optB88-vdW": 0.68, "RPBE": 0.62}, {"member": "Rh(111)", "note": "Rh(cyclo[CCHCHCHCH])(CH2CHCHCH2)* has a ring that lies on the slab, and holds its Rh by only one carbon, so it's well on the way to splitting.", "rev-vdW-DF2": 0.96, "r²SCAN+rVV10": 1.0, "optB88-vdW": 0.91, "RPBE": 0.83}, {"member": "Rh(211)", "note": "Rh(cyclo[CCHCHCHCH])(CH2CHCHCH2)* has a ring that lies on the slab, and holds its Rh by only one carbon, so it's well on the way to splitting.", "rev-vdW-DF2": -0.09, "r²SCAN+rVV10": -0.2, "optB88-vdW": -0.08, "RPBE": 0.02}], "agreement": {"margin": 0.05, "all methods but RPBE": {"on_each_member's_sign": {"agree": 3, "disagree": 0}, "on_each_pair's_order": {"agree": 3, "disagree": 0}}, "all methods": {"on_each_member's_sign": {"agree": 2, "disagree": 0, "too_close_to_tell": 1}, "on_each_pair's_order": {"agree": 3, "disagree": 0}}, "r²SCAN+rVV10 against rev-vdW-DF2": {"on_each_member's_sign": {"agree": 3, "disagree": 0}, "on_each_pair's_order": {"agree": 3, "disagree": 0}, "mean_difference": -0.02, "mean_absolute_difference_as_percent_of_the_mean_size": 9.0, "mean_absolute_difference_in_changes_between_members_as_percent_of_their_mean_size": 14.3}, "optB88-vdW against rev-vdW-DF2": {"on_each_member's_sign": {"agree": 3, "disagree": 0}, "on_each_pair's_order": {"agree": 3, "disagree": 0}, "mean_difference": -0.0267, "mean_absolute_difference_as_percent_of_the_mean_size": 5.6, "mean_absolute_difference_in_changes_between_members_as_percent_of_their_mean_size": 5.7}, "RPBE against rev-vdW-DF2": {"on_each_member's_sign": {"agree": 2, "disagree": 0, "too_close_to_tell": 1}, "on_each_pair's_order": {"agree": 3, "disagree": 0}, "mean_difference": -0.04, "mean_absolute_difference_as_percent_of_the_mean_size": 19.2, "mean_absolute_difference_in_changes_between_members_as_percent_of_their_mean_size": 22.9}}}, {"quantity": "the barrier, as the rise from the reactants to the highest of them, the top and the products, in eV", "methods_and_checks": ["Plane-wave PAW DFT. rev-vdW-DF2 made the structures and vibrations, from starts that learned potentials proposed, and r²SCAN+rVV10, optB88-vdW and RPBE are single points on those structures. optB88-vdW is close kin to rev-vdW-DF2, so their agreement shows little, and RPBE has no dispersion, so it binds large fragments too weakly. A star marks what is adsorbed. Each fragment is alone in its cell on a clean face, where a film that grows is crowded and rough. Energies are electronic, with no zero-point energy unless they say so. Against 15 barriers of small molecules on Ru, Rh, Ir and NiAl, derived from measurements (three are those of functionals that match molecular beams, one of them RPBE), the mean absolute error was 0.41 eV (46% of the mean size) in rev-vdW-DF2, 0.50 (55%) in r²SCAN+rVV10, 0.35 (39%) in optB88-vdW and 0.16 (18%) in RPBE. On average rev-vdW-DF2 put the 7 from the gas 0.56 eV (77%) too low, the 5 splittings on the surface 0.29 eV (31%) too low and the 3 recombinations 0.28 eV (22%) too high. In rev-vdW-DF2, 29 differences between them of over 0.2 eV (0.87 on average) were 58% off, and 86% had the right sign. So rev-vdW-DF2 missed our pass mark (0.2 eV and 25%, with differences under 50% off and 85% right in sign). RPBE met it. Trends between faces are barely tested. No measured case had a halogen, a precursor or a large ligand, or was on Mo or a silicide. In all 26 whole reactions that were checked against tabulated enthalpies (of metal halides, carbonyls and RuO₄), all four methods put the way from the gaseous precursor to the film too far uphill, by a mean 1.6 to 1.9 eV a molecule (47% to 57% of the mean size). Their spread doesn't show this error, and how it's shared among the steps is unknown."], "members": [{"member": "Rh(100)", "note": "Rh(cyclo[CCHCHCHCH])(CH2CHCHCH2)* has a ring that lies on the slab, and holds its Rh by only one carbon, so it's well on the way to splitting.", "rev-vdW-DF2": 0.82, "r²SCAN+rVV10": 0.81, "optB88-vdW": 0.83, "RPBE": 0.79}, {"member": "Rh(111)", "note": "Rh(cyclo[CCHCHCHCH])(CH2CHCHCH2)* has a ring that lies on the slab, and holds its Rh by only one carbon, so it's well on the way to splitting.", "rev-vdW-DF2": 0.96, "r²SCAN+rVV10": 1.0, "optB88-vdW": 0.91, "RPBE": 1.01}, {"member": "Rh(211)", "note": "On the lowest proposed path DFT found no saddle, and its products relaxed straight back to the reactants. The path may rise further, so the barrier is a lower bound for it. Rh(cyclo[CCHCHCHCH])(CH2CHCHCH2)* has a ring that lies on the slab, and holds its Rh by only one carbon, so it's well on the way to splitting.", "rev-vdW-DF2": 0.52, "r²SCAN+rVV10": 0.52, "optB88-vdW": 0.52, "RPBE": 0.48}], "agreement": {"margin": 0.05, "all methods but RPBE": {"on_each_member's_sign": {"agree": 3, "disagree": 0}, "on_each_pair's_order": {"agree": 3, "disagree": 0}}, "all methods": {"on_each_member's_sign": {"agree": 3, "disagree": 0}, "on_each_pair's_order": {"agree": 3, "disagree": 0}}, "r²SCAN+rVV10 against rev-vdW-DF2": {"on_each_member's_sign": {"agree": 3, "disagree": 0}, "on_each_pair's_order": {"agree": 3, "disagree": 0}, "mean_difference": 0.01, "mean_absolute_difference_as_percent_of_the_mean_size": 2.2, "mean_absolute_difference_in_changes_between_members_as_percent_of_their_mean_size": 11.4}, "optB88-vdW against rev-vdW-DF2": {"on_each_member's_sign": {"agree": 3, "disagree": 0}, "on_each_pair's_order": {"agree": 3, "disagree": 0}, "mean_difference": -0.0133, "mean_absolute_difference_as_percent_of_the_mean_size": 2.6, "mean_absolute_difference_in_changes_between_members_as_percent_of_their_mean_size": 13.6}, "RPBE against rev-vdW-DF2": {"on_each_member's_sign": {"agree": 3, "disagree": 0}, "on_each_pair's_order": {"agree": 3, "disagree": 0}, "mean_difference": -0.00667, "mean_absolute_difference_as_percent_of_the_mean_size": 5.2, "mean_absolute_difference_in_changes_between_members_as_percent_of_their_mean_size": 20.5}}}]}